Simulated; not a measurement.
{"formula": "MnO(PO4)", "space_group": "C2/c", "property": "surface energy and band edges", "of": {"face": "(1 1 0)", "termination": "half a plane of Mn, with P at 0.58 Å beneath it as cut"}, "method": {"name": "r²SCAN+U (U = 1.7 eV on Mn) on a slab, with HSE06 for the band edges that are marked so", "program": "dft"}, "notes": ["The cut leaves half of one plane on each side, and a face that ends in a whole plane can have very different values.", "The cut breaks 9.1 Mn–O (1.86 to 1.89 Å) and 6.0 P–O (1.53 Å) bonds per nm², for the two new faces together.", "With a U, the d or f electrons at a face may have several states, and no other was sought.", "The slab is bare and stoichiometric. A learned potential (PET-OMat) chose its cut and starting positions, from which r²SCAN+U relaxed it, with its middle held.", "The remaining notes are on the crystal's structure and ground state.", "A non-collinear magnetic order, of which none was calculated, may be lower.", "In our tests on oxides, the gap in r²SCAN with a U missed measured ones by 0.5 eV on average, and was about as often too wide as too narrow.", "r²SCAN+U can choose the wrong magnetic order, or give one to a crystal that really has none."], "caution": "Some of these results are doubtful; see the notes after them.", "structure": {"cell": {"a": 7.088, "b": 7.048, "c": 7.063, "beta": 119.26}, "sites": [["Mn", "4c", 0.25, 0.25, 0], ["P", "4e", 0, 0.1249, 0.25], ["O", "4e", 0, 0.6621, 0.25], ["O", "8f", 0.1052, 0.2627, 0.1598], ["O", "8f", 0.1717, 0.0041, 0.4333]], "relaxed_in": "r²SCAN+U (U = 1.7 eV on Mn)", "starting_structure": "a calculated one from the Open Quantum Materials Database", "slab": {"atoms": 140, "thickness_A": 23.2, "surface_cell": {"a": 7.09, "b": 9.97, "gamma": 69.4}}}, "values": {"surface_energy_J_per_m2": null, "ionisation_energy_eV": null, "electron_affinity_eV": null}, "ground_state": {"method": "r²SCAN+U", "program": "dft", "energy_above_hull_meV_per_atom": 165, "magnetic_order": "antiferromagnetic"}, "notes_on_the_results": {"notes": ["The slab, or the cell that it's set against, may not have kept the crystal's state of spins and orbitals, since the slab has under a quarter of that cell's gap. So its figures are unreliable, and none is given as a value.", "The remaining notes are on the crystal's structure and ground state.", "In its magnetic order, a distortion shifts atoms by up to 0.01 Å, which is averaged out in the structure that is given."], "on_the_method": {"known_error": "None applies, since it gives no value."}}, "run_times": {"this_property": ["The learned potential PET-OMat, first guess at the structure, which DFT may not use (28 atoms): 8 s on 4 vCPUs (Intel Xeon).", "The learned potential PET-OMat, screening and relaxations of candidate slabs, 4 runs: from 3.5 min (at most 96 atoms, 1 face) to 14 min (at most 200 atoms, 7 faces) on 16 vCPUs (AMD EPYC), summing to 29 min.", "r²SCAN+U relaxation in a fixed cell, 6 runs (spin-polarised, cell with vacuum): from 3.6 min (112 atoms, 9 k-points, 9 steps) to 16 min (140 atoms, 12 k-points, 12 steps) on 16 vCPUs, summing to 47 min.", "r²SCAN+U relaxation in a fixed cell (140 atoms, 24 k-points, spin-polarised, cell with vacuum, 24 steps): 54 min on 32 vCPUs (Intel Xeon).", "r²SCAN+U single point, 12 runs (spin-polarised): from 22 s (28 atoms, 108 k-points) to 6.8 min (84 atoms, 18 k-points, cell with vacuum) on 16 vCPUs, summing to 26 min.", "r²SCAN+U single point (140 atoms, 48 k-points, spin-polarised, cell with vacuum): 9.6 min on 32 vCPUs (AMD EPYC).", "r²SCAN+U single point with band energies, 4 runs (spin-polarised): from 8 s (28 atoms, 30 k-points, bands at 1 k-point) to 13 min (168 atoms, 9 k-points, bands at 14 k-points, cell with vacuum) on 16 vCPUs, summing to 18 min.", "HSE06 single point with band energies (28 atoms, 30 k-points, bands at 4 k-points, spin-polarised): 57 s on 16 vCPUs (AMD EPYC).", "HSE06 single point, 3 runs (spin-polarised, cell with vacuum): from 4.0 min (56 atoms, 8 k-points) to 13 min (84 atoms, 9 k-points) on 16 vCPUs, summing to 29 min.", "Together these used 74 vCPU-hours.", "These runs were for 3 cuts of its faces together."]}}